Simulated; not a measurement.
{"formula": "CaHf3Zr2N6", "space_group": "C2/m", "property": "relaxed structure and formation energy", "method": {"name": "r²SCAN", "program": "dft", "known_error": "On compounds other than oxides and halides in our tests, it missed measured formation enthalpies by 0.06 eV per atom and volumes by 1.6% on average. Its competing phases and elements may have used any of our builds. Put on one zero, their energies agreed within 0.13 meV per atom in nine of ten, but about one magnetic run in fifty ended in another state."}, "notes": ["A learned potential took the relaxation's first steps, and DFT finished it. No distortion of lower symmetry was looked for, except any that an order of spins or orbitals brings, so the crystal may be unstable against one.", "The values with spin–orbit coupling rest on a further run, with no atom moved. All the others leave it out.", "The hull is built from a list of measured and predicted phases of these elements, in the same method. Most of those were relaxed by a learned potential and then loosely by DFT, which in a few left the potential's cell as it was.", "In our tests the cohesive energies of 22 transition metals missed by 0.4 eV per atom on average, and a compound carries its elements' errors in proportion.", "The states at the Fermi level are averaged over about 0.1 eV.", "A label such as Hf1 counts that element's sites, in the structure's order.", "The formation energy is relative to fcc Ca, hcp Hf, ω-Zr (lower in r²SCAN than its usual form) and N₂ molecules.", "Our list of phases has no other structure of this formula, so none was compared."], "structure": {"cell": {"a": 14.216, "b": 3.228, "c": 6.53, "beta": 103.79}, "sites": [["Ca", "2a", 0, 0, 0], ["Hf", "2c", 0, 0, 0.5], ["Hf", "4i", 0.334, 0, 0.1691], ["Zr", "4i", 0.33, 0, 0.6592], ["N", "4i", 0.1616, 0, 0.5919], ["N", "4i", 0.1727, 0, 0.0781], ["N", "4i", 0.4985, 0, 0.2685]], "relaxed_in": "r²SCAN", "before_relaxation": {"source": "a calculated one from the Alexandria database", "space_group": "C2/m", "cell": {"a": 14.278, "b": 3.24, "c": 6.561, "beta": 103.84}, "sites": [["Ca", "2a", 0, 0, 0], ["Hf", "2c", 0, 0, 0.5], ["Hf", "4i", 0.3342, 0, 0.1695], ["Zr", "4i", 0.3303, 0, 0.6591], ["N", "4i", 0.1618, 0, 0.5929], ["N", "4i", 0.1729, 0, 0.0765], ["N", "4i", 0.4978, 0, 0.2682]]}}, "values": {"formation_energy_eV_per_atom": -1.887, "energy_above_hull_meV_per_atom": 32, "cohesive_energy_eV_per_atom": 6.99, "band_gap_eV": 0.0, "states_at_fermi_level_per_eV_per_atom": 0.19, "unenhanced_sommerfeld_coefficient_mJ_per_K2_per_mol_of_atoms": 0.44, "density_g_per_cm3": 9.61, "volume_Å3_per_atom": 12.13, "magnetic_order": "none", "formation_energy_with_spin_orbit_eV_per_atom": -1.884, "band_gap_with_spin_orbit_eV": 0.0, "states_at_fermi_level_with_spin_orbit_per_eV_per_atom": 0.19, "dimensions_of_bonding": 3, "is_polar": false, "nearest_neighbours_Å": {"Hf–N": 2.21, "Zr–N": 2.32, "Ca–N": 2.39}, "neighbours": {"Ca": "6 N at 2.39 Å [CaN₆ octahedron, angles 85 to 95°]", "Hf1": "6 N (4 at 2.21 and 2 at 2.23 Å), 6 Hf at 3.23 Å, 2 Ca at 3.27 Å and 4 Zr at 3.27 Å [HfN₆ octahedron, angles 86 to 94°]", "Hf2": "6 N (1 at 2.23, 2 at 2.24 and 3 at 2.27 Å), 4 Zr (1 at 3.21, 2 at 3.25 and 1 at 3.32 Å), 6 Hf (4 at 3.23 and 2 at 3.27 Å) and 2 Ca at 3.26 Å [HfN₆ octahedron, angles 87 to 94°]", "Zr": "6 N at 2.32 to 2.37 Å, 4 Zr (2 at 3.14 and 2 at 3.23 Å), 6 Hf at 3.21 to 3.32 Å and 2 Ca at 3.29 Å [ZrN₆ octahedron, angles 85 to 95°]", "N1": "3 Hf (1 at 2.23 and 2 at 2.24 Å) and 3 Zr (2 at 2.32 and 1 at 2.33 Å)", "N2": "3 Hf (1 at 2.23 and 2 at 2.27 Å), 2 Zr at 2.36 Å and 1 Ca at 2.39 Å", "N3": "3 Hf (2 at 2.21 and 1 at 2.27 Å), 1 Zr at 2.37 Å and 2 Ca at 2.39 Å"}, "shortest_distances_of_other_pairs_Å": {"Ca–Ca": 3.23}, "lowest_mixture_of_other_formulas": [{"formula": "HfZrN2", "space_group": "P6_3/mmc", "share_of_atoms": 0.667, "formation_energy_eV_per_atom": -1.97, "structure_is_from": "Alexandria"}, {"formula": "CaHfN2", "space_group": "R-3m", "share_of_atoms": 0.333, "formation_energy_eV_per_atom": -1.818, "structure_is_from": "the Materials Project"}], "energy_above_that_mixture_meV_per_atom": 32}, "notes_on_the_results": {"notes": ["Through its 6 N, Ca shares edges with 2 Ca, 6 Hf and 4 Zr, and corners with 6 Hf. Through its 6 N, Hf1 shares edges with 2 Ca, 6 Hf and 4 Zr, and corners with 4 Ca and 2 Zr. Through its 6 N, Hf2 shares edges with 2 Ca, 6 Hf and 4 Zr, and corners with 1 Ca and 5 Zr. Through its 6 N, Zr shares edges with 2 Ca, 6 Hf and 4 Zr, and corners with 6 Hf.", "No lower state came from starting with parallel or opposed spins."]}, "run_times": {"relaxation_and_ground_state": ["The learned potential PET-MAD, first guess at the structure, which DFT may not use (12 atoms): 10 s on 4 vCPUs (AMD EPYC).", "r²SCAN single point, 3 runs (12 atoms): from 14 s (240 k-points, light settings) to 18 s (288 k-points, light settings) on 4 vCPUs (AMD EPYC), summing to 50 s.", "r²SCAN single point, 9 runs: from 7 s (12 atoms, 240 k-points, spin-polarised, light settings) to 29 s (24 atoms, 120 k-points, spin-polarised, light settings) on 16 vCPUs (AMD EPYC), summing to 2.4 min.", "r²SCAN relaxation, 2 runs (12 atoms): 17 s (288 k-points, 7 steps) and 29 s (600 k-points, 5 steps) on 16 vCPUs (AMD EPYC).", "r²SCAN single point with band energies (12 atoms, 288 k-points, bands at 404 k-points): 16 s on 16 vCPUs (AMD EPYC).", "r²SCAN single point with density of states (12 atoms, 135 k-points, 1,080-point k-mesh for the density of states): 12 s on 16 vCPUs (AMD EPYC).", "r²SCAN+SOC single point with density of states (12 atoms, 135 k-points, 1,080-point k-mesh for the density of states): 50 s on 16 vCPUs (AMD EPYC).", "Together these used 75 vCPU-minutes."]}}